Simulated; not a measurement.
{"formula": "Sr3CaPa2P6", "space_group": "C2/m", "property": "spin–orbit splittings at the band edges", "method": {"name": "r²SCAN with spin–orbit coupling", "program": "dft", "known_error": "In our tests on 11 semiconductors with no atom heavier than tellurium, r²SCAN's split-off energies were typically 5% under the measured ones (in Carrier and Wei, arXiv:cond-mat/0403409), while its gaps are usually too narrow, and its spin splittings have had only one test against measurement (Sakano et al., arXiv:1205.3005)."}, "notes": ["The bands, and so the gap, were made self-consistent with spin–orbit coupling, with no atom moved.", "The crystal has an inversion, which with time reversal keeps every level twofold, so no band's spins are split.", "Coordinates of k are in the reciprocal axes of the conventional cell.", "The remaining notes are on the crystal's structure and ground state.", "Few compounds of Pa have been made, so a missing competing phase is likelier than usual.", "The gap in r²SCAN+rVV10 is typically 20 to 30% too narrow, by our tests."], "values": {"r²SCAN_gap_without_the_coupling_eV": 1.23, "r²SCAN_gap_with_the_coupling_eV": 1.2, "valence_top_at": "Γ", "conduction_bottom_at": "zone-boundary point k = (0, 1, 0)", "valence_spin_splitting_meV": 0, "valence_spin_splitting_coefficient_α_eV_Å": 0, "conduction_spin_splitting_meV": 0, "conduction_spin_splitting_coefficient_α_eV_Å": 0}, "structure": {"cell": {"a": 7.214, "b": 12.493, "c": 7.317, "beta": 109.17}, "sites": [["Sr", "2a", 0, 0, 0], ["Sr", "4g", 0, 0.3378, 0], ["Ca", "2d", 0, 0.5, 0.5], ["Pa", "4h", 0, 0.1675, 0.5], ["P", "4i", 0.2204, 0, 0.7171], ["P", "8j", 0.249, 0.3238, 0.7175]], "relaxed_in": "r²SCAN+rVV10", "starting_structure": "a calculated one from the Alexandria database"}, "ground_state": {"method": "r²SCAN+rVV10", "program": "dft", "energy_above_hull_meV_per_atom": 0, "magnetic_order": "none"}, "notes_on_the_results": {"notes": ["Without the coupling, neither edge is a threefold level that lies clear of the other bands, so no split-off energy is given."]}, "run_times": {"this_property": ["r²SCAN single point, 2 runs (12 atoms): 16 s (32 k-points) and 35 s (5×5×5 k-mesh) on 4 vCPUs (Intel Xeon).", "r²SCAN single point with band energies (12 atoms, 32 k-points, bands at 79 k-points): 8 s on 16 vCPUs (AMD EPYC).", "r²SCAN single point with band energies (12 atoms, 32 k-points, bands at 41 k-points): 26 s on 4 vCPUs (Intel Xeon).", "r²SCAN+SOC single point with band energies (12 atoms, 32 k-points, with a search for the band edges over many further k-points): 15 s on 16 vCPUs (AMD EPYC).", "Together these used 11 vCPU-minutes."]}}